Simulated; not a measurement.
{"formula": "AuSn4", "space_group": "I4_1/a", "property": "surface energy and work function", "of": {"face": "(1 0 1)", "terminations": ["half a plane of Sn, with Sn at 0.35 Å, Sn at 1.26 Å, Sn at 1.64 Å and Au at 2.31 Å beneath it as cut", "half a plane of Sn, with Sn at 0.91 Å, Sn at 1.29 Å and Au at 1.96 Å beneath it as cut"]}, "method": {"name": "r²SCAN on a slab", "program": "dft", "known_error": "In our r²SCAN tests, work functions were 0.2 eV too low on average and up to 0.7 (37 faces of 16 crystals), and five elements' mean surface energies within 21% of measurement; compounds' are untested."}, "notes": ["The surface stress is rough: in our test on one face of a metal, it went from 0.8 to 1.9 N/m with the mesh and the thickness.", "The cut leaves half of one plane on each side, and a face that ends in a whole plane can have very different values.", "The cut breaks 29.4 Sn–Sn (3.07 to 3.68 Å) and 4.4 Au–Sn (2.90 to 2.95 Å) bonds per nm², for the two new faces together.", "The slab's two sides differ, so its energy and stress are their means, and any pair of numbers is in the order of the terminations.", "The slab is bare and stoichiometric. A learned potential (PET-OMat) chose its cut and starting positions, from which r²SCAN relaxed it, with its middle held. A reconstruction may have been missed, and no other thickness was tried.", "The values leave out spin–orbit coupling.", "The remaining notes are on the crystal's structure and ground state.", "r²SCAN puts grey tin, the reference for Sn, about 0.1 eV per atom too far below white tin, the metal (against the real difference in Mehl et al., arXiv:2010.07168). So a metal's formation energy can be about 0.1 eV too high for each Sn atom, as our fit to measured intermetallics also finds, with a wide scatter. That changes its energy above the hull only where elemental Sn is a competing phase."], "caution": "Some of these results are doubtful; see the notes after them.", "structure": {"origin_choice": 2, "cell": {"a": 6.309, "c": 13.118}, "sites": [["Au", "4a", 0, 0.25, 0.125], ["Sn", "16f", 0.186, 0.0258, 0.7171]], "relaxed_in": "r²SCAN", "starting_structure": "a calculated one from the Alexandria database", "slab": {"atoms": 60, "thickness_A": 17.1, "surface_cell": {"a": 7.93, "b": 11.94, "gamma": 104.1}}}, "values": {"mean_surface_energy_J_per_m2": 0.41, "work_function_eV": [4.24, 4.28], "mean_tensile_surface_stress_averaged_over_directions_N_per_m": 1.4, "outer_atoms_move_out_from_slab_middle_A": [{"Sn": -0.29}, {"Sn": -0.22}]}, "ground_state": {"method": "r²SCAN", "program": "dft", "energy_above_hull_meV_per_atom": 135, "magnetic_order": "none"}, "notes_on_the_results": {"notes": ["Another cut of this face gives 0.39 J/m², as the mean of its two sides.", "Another cut of this face, which the learned potential puts about as low or lower, wasn't calculated to the end or failed a check.", "The remaining notes are on the crystal's structure and ground state.", "Another structure of this formula, one from the Materials Project in space group Ccce, lies 48 meV per atom below the crystal."]}, "run_times": {"this_property": ["The learned potential PET-OMat, first guess at the structure, which DFT may not use (10 atoms): 7 s on 4 vCPUs (Intel Xeon).", "The learned potential PET-OMat, screening and relaxations of candidate slabs, 4 runs (at most 112 atoms): from 42 s (1 face) to 6.8 min (13 faces) on 16 vCPUs (AMD EPYC), summing to 9.6 min.", "r²SCAN relaxation in a fixed cell, 7 runs (cell with vacuum): from 64 s (20 atoms, 36 k-points, 9 steps) to 7.4 min (60 atoms, 20 k-points, 8 steps) on 16 vCPUs (AMD EPYC), summing to 18 min.", "r²SCAN single point, 12 runs: from 28 s (10 atoms, 756 k-points) to 2.4 min (60 atoms, 35 k-points, cell with vacuum) on 16 vCPUs (AMD EPYC), summing to 13 min.", "Together these used 11 vCPU-hours.", "These runs were for 7 cuts of its faces together."]}}